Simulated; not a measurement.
{"series": "The ions of Mo(CO)ₙ(CNMe), in the gas", "what_changes": "the number of CO ligands, n", "about": "These values are gathered from the members' own records, and the series may have further members that aren't given here. A pair of members is compared in the methods that have both. The methods disagree on it if two put it in opposite orders, each by more than any stated margin, and it's otherwise too close to tell if one is within that margin. Signs are counted likewise. A percentage is null where the mean size is within the margin. Agreement between methods doesn't show that they're right.", "quantities": [{"quantity": "the vertical ionisation energy, in eV", "methods_and_checks": ["Single points in PySCF, in a triple-zeta basis with diffuse functions (quadruple zeta for CCSD(T)), on ωB97X-D3(BJ) structures, with a shared spin–orbit shift and, unless the value is vertical, zero-point energy. A member may never have been made. The check that follows covers only the members that are marked as within it. On 24 measured vertical ionisation energies of transition metals' compounds (d⁰ and d¹⁰ halides and oxides, metallocenes and two carbonyls), ωB97M-V is off by a mean of 0.22 eV (2.3%), which passes the limit of 5% that was set beforehand, as do its trends."], "members": [{"member": "Mo(CNMe)", "note": "It's within the check. The septet of Mo(CNMe) lies too close to its quintet to be sure of its spin. In the reference determinant of B2GP-PLYP-D3(BJ), Mo(CNMe) is a mixture of spins (⟨S²⟩ is 6.52, against 6.00 for a pure quintet), which makes B2GP-PLYP-D3(BJ) less sure.", "ωB97M-V": 6.29, "PBE0-D3(BJ)": 6.49, "r²SCAN-D4": 6.54, "B2GP-PLYP-D3(BJ)": 6.3, "CCSD(T)": 6.41}, {"member": "Mo(CO)(CNMe)", "note": "It's within the check. The quintet of Mo(CO)(CNMe) lies too close to its triplet to be sure of its spin.", "ωB97M-V": 6.35, "PBE0-D3(BJ)": 6.53, "r²SCAN-D4": 6.62, "B2GP-PLYP-D3(BJ)": 6.65, "CCSD(T)": 6.56}, {"member": "Mo(CO)2(CNMe)", "note": "It's within the check.", "ωB97M-V": 6.88, "PBE0-D3(BJ)": 7.07, "r²SCAN-D4": 7.1, "B2GP-PLYP-D3(BJ)": 7.24, "CCSD(T)": 7.11}, {"member": "Mo(CO)3(CNMe)", "note": "It's within the check.", "ωB97M-V": 7.21, "PBE0-D3(BJ)": 7.48, "r²SCAN-D4": 7.55, "B2GP-PLYP-D3(BJ)": 7.59}, {"member": "Mo(CO)4(CNMe)", "note": "It's within the check.", "ωB97M-V": 7.32, "PBE0-D3(BJ)": 7.62, "r²SCAN-D4": 7.72, "B2GP-PLYP-D3(BJ)": 7.71}, {"member": "Mo(CO)5(CNMe)", "note": "It's within the check. ωB97M-V lies 0.32 eV outside the other functionals' range for this value, so the main value is unsure. In smaller compounds of transition metals where it did so, CCSD(T) usually lay towards the others.", "ωB97M-V": 7.49, "PBE0-D3(BJ)": 7.81, "r²SCAN-D4": 7.91, "B2GP-PLYP-D3(BJ)": 7.87}], "agreement": {"margin": 0.05, "all methods": {"on_each_member's_sign": {"agree": 6, "disagree": 0}, "on_each_pair's_order": {"agree": 14, "disagree": 0, "too_close_to_tell": 1}}, "PBE0-D3(BJ) against ωB97M-V": {"on_each_member's_sign": {"agree": 6, "disagree": 0}, "on_each_pair's_order": {"agree": 14, "disagree": 0, "too_close_to_tell": 1}, "mean_difference": 0.243, "mean_absolute_difference_as_percent_of_the_mean_size": 3.5, "mean_absolute_difference_in_changes_between_members_as_percent_of_their_mean_size": 11.9}, "r²SCAN-D4 against ωB97M-V": {"on_each_member's_sign": {"agree": 6, "disagree": 0}, "on_each_pair's_order": {"agree": 15, "disagree": 0}, "mean_difference": 0.317, "mean_absolute_difference_as_percent_of_the_mean_size": 4.6, "mean_absolute_difference_in_changes_between_members_as_percent_of_their_mean_size": 16.5}, "B2GP-PLYP-D3(BJ) against ωB97M-V": {"on_each_member's_sign": {"agree": 6, "disagree": 0}, "on_each_pair's_order": {"agree": 15, "disagree": 0}, "mean_difference": 0.303, "mean_absolute_difference_as_percent_of_the_mean_size": 4.4, "mean_absolute_difference_in_changes_between_members_as_percent_of_their_mean_size": 23.4}, "CCSD(T) against ωB97M-V": {"on_each_member's_sign": {"agree": 3, "disagree": 0}, "on_each_pair's_order": {"agree": 3, "disagree": 0}, "mean_difference": 0.187, "mean_absolute_difference_as_percent_of_the_mean_size": 2.9, "mean_absolute_difference_in_changes_between_members_as_percent_of_their_mean_size": 18.6}}}, {"quantity": "the adiabatic ionisation energy, in eV", "methods_and_checks": ["Single points in PySCF, in a triple-zeta basis with diffuse functions (quadruple zeta for CCSD(T)), on ωB97X-D3(BJ) structures, with a shared spin–orbit shift and, unless the value is vertical, zero-point energy. A member may never have been made. Each ion has the lowest form that any start reached. Other isomers weren't searched for, and may lie lower. The check that follows covers only the members that are marked as within it. On 23 measured adiabatic ionisation energies of transition metals' compounds (small oxides, carbonyls, Cp compounds and three monofluorides), ωB97M-V is off by a mean of 0.22 eV (2.9%), which passes the limit of 5% that was set beforehand, as do its trends."], "members": [{"member": "Mo(CNMe)", "note": "The septet of Mo(CNMe) lies too close to its quintet to be sure of its spin. In the reference determinant of B2GP-PLYP-D3(BJ), Mo(CNMe) is a mixture of spins (⟨S²⟩ is 6.52, against 6.00 for a pure quintet), which makes B2GP-PLYP-D3(BJ) less sure.", "ωB97M-V": 5.11, "PBE0-D3(BJ)": 5.44, "r²SCAN-D4": 5.63, "B2GP-PLYP-D3(BJ)": 5.14, "CCSD(T)": 5.31}, {"member": "Mo(CO)(CNMe)", "note": "CCSD(T) is unsure, since its triples move it by 0.77 eV for this value. The quintet of Mo(CO)(CNMe) lies too close to its triplet to be sure of its spin.", "ωB97M-V": 5.39, "PBE0-D3(BJ)": 5.82, "r²SCAN-D4": 6.05, "B2GP-PLYP-D3(BJ)": 5.85, "CCSD(T)": 5.63}, {"member": "Mo(CO)2(CNMe)", "note": "ωB97M-V is 0.37 eV from CCSD(T) for this value, so the main value is unsure. The quartet of Mo(CO)2(CNMe)⁺ lies too close to its doublet to be sure of its spin.", "ωB97M-V": 6.58, "PBE0-D3(BJ)": 6.92, "r²SCAN-D4": 7.04, "B2GP-PLYP-D3(BJ)": 7.1, "CCSD(T)": 6.94}, {"member": "Mo(CO)3(CNMe)", "note": "ωB97M-V lies 0.39 eV outside the other functionals' range for this value, so the main value is unsure. In smaller compounds of transition metals where it did so, CCSD(T) usually lay towards the others.", "ωB97M-V": 6.89, "PBE0-D3(BJ)": 7.27, "r²SCAN-D4": 7.42, "B2GP-PLYP-D3(BJ)": 7.41}, {"member": "Mo(CO)4(CNMe)", "note": "ωB97M-V lies 0.42 eV outside the other functionals' range for this value, so the main value is unsure. In smaller compounds of transition metals where it did so, CCSD(T) usually lay towards the others.", "ωB97M-V": 7.02, "PBE0-D3(BJ)": 7.44, "r²SCAN-D4": 7.6, "B2GP-PLYP-D3(BJ)": 7.56}, {"member": "Mo(CO)5(CNMe)", "note": "ωB97M-V lies 0.45 eV outside the other functionals' range for this value, so the main value is unsure. In smaller compounds of transition metals where it did so, CCSD(T) usually lay towards the others.", "ωB97M-V": 7.15, "PBE0-D3(BJ)": 7.6, "r²SCAN-D4": 7.76, "B2GP-PLYP-D3(BJ)": 7.7}], "agreement": {"margin": 0.05, "all methods": {"on_each_member's_sign": {"agree": 6, "disagree": 0}, "on_each_pair's_order": {"agree": 15, "disagree": 0}}, "PBE0-D3(BJ) against ωB97M-V": {"on_each_member's_sign": {"agree": 6, "disagree": 0}, "on_each_pair's_order": {"agree": 15, "disagree": 0}, "mean_difference": 0.392, "mean_absolute_difference_as_percent_of_the_mean_size": 6.2, "mean_absolute_difference_in_changes_between_members_as_percent_of_their_mean_size": 5.9}, "r²SCAN-D4 against ωB97M-V": {"on_each_member's_sign": {"agree": 6, "disagree": 0}, "on_each_pair's_order": {"agree": 15, "disagree": 0}, "mean_difference": 0.56, "mean_absolute_difference_as_percent_of_the_mean_size": 8.8, "mean_absolute_difference_in_changes_between_members_as_percent_of_their_mean_size": 8.6}, "B2GP-PLYP-D3(BJ) against ωB97M-V": {"on_each_member's_sign": {"agree": 6, "disagree": 0}, "on_each_pair's_order": {"agree": 15, "disagree": 0}, "mean_difference": 0.437, "mean_absolute_difference_as_percent_of_the_mean_size": 6.9, "mean_absolute_difference_in_changes_between_members_as_percent_of_their_mean_size": 18.4}, "CCSD(T) against ωB97M-V": {"on_each_member's_sign": {"agree": 3, "disagree": 0}, "on_each_pair's_order": {"agree": 3, "disagree": 0}, "mean_difference": 0.267, "mean_absolute_difference_as_percent_of_the_mean_size": 4.7, "mean_absolute_difference_in_changes_between_members_as_percent_of_their_mean_size": 10.9}}}, {"quantity": "the adiabatic electron affinity, in eV", "methods_and_checks": ["Single points in PySCF, in a triple-zeta basis with diffuse functions (quadruple zeta for CCSD(T)), on ωB97X-D3(BJ) structures, with a shared spin–orbit shift and, unless the value is vertical, zero-point energy. A member may never have been made. Each ion has the lowest form that any start reached. Other isomers weren't searched for, and may lie lower. The check that follows covers only the members that are marked as within it. On 36 measured adiabatic electron affinities of transition metals' compounds (mostly oxides and carbonyls, with only two halides), ωB97M-V is off by a mean of 0.20 eV (9.8%), which passes the limit of 12% that was set beforehand, as do its trends."], "members": [{"member": "Mo(CNMe)", "note": "The septet of Mo(CNMe) lies too close to its quintet to be sure of its spin. In the reference determinant of B2GP-PLYP-D3(BJ), Mo(CNMe) is a mixture of spins (⟨S²⟩ is 6.52, against 6.00 for a pure quintet), which makes B2GP-PLYP-D3(BJ) less sure. Its own record has more doubts.", "ωB97M-V": 0.83, "PBE0-D3(BJ)": 0.64, "r²SCAN-D4": 0.64, "B2GP-PLYP-D3(BJ)": 0.72, "CCSD(T)": 0.97}, {"member": "Mo(CO)(CNMe)", "note": "ωB97M-V is 0.41 eV from CCSD(T) for this value, so the main value is unsure. The quintet of Mo(CO)(CNMe) lies too close to its triplet to be sure of its spin. Its own record has more doubts.", "ωB97M-V": 0.9, "PBE0-D3(BJ)": 1.07, "r²SCAN-D4": 1.21, "B2GP-PLYP-D3(BJ)": 1.12, "CCSD(T)": 1.31}, {"member": "Mo(CO)2(CNMe)", "ωB97M-V": 0.78, "PBE0-D3(BJ)": 0.98, "r²SCAN-D4": 1.09, "B2GP-PLYP-D3(BJ)": 1.06, "CCSD(T)": 1.1}, {"member": "Mo(CO)3(CNMe)", "ωB97M-V": 1.05, "PBE0-D3(BJ)": 1.27, "r²SCAN-D4": 1.44, "B2GP-PLYP-D3(BJ)": 1.21}, {"member": "Mo(CO)4(CNMe)", "ωB97M-V": 1.27, "PBE0-D3(BJ)": 1.51, "r²SCAN-D4": 1.68, "B2GP-PLYP-D3(BJ)": 1.46}, {"member": "Mo(CO)5(CNMe)", "note": "The lowest form found of Mo(CO)5(CNMe)⁻ doesn't hold its electron in ωB97M-V."}], "agreement": {"margin": 0.05, "all methods": {"on_each_member's_sign": {"agree": 5, "disagree": 0}, "on_each_pair's_order": {"agree": 9, "disagree": 0, "too_close_to_tell": 1}}, "PBE0-D3(BJ) against ωB97M-V": {"on_each_member's_sign": {"agree": 5, "disagree": 0}, "on_each_pair's_order": {"agree": 9, "disagree": 0, "too_close_to_tell": 1}, "mean_difference": 0.128, "mean_absolute_difference_as_percent_of_the_mean_size": 21.1, "mean_absolute_difference_in_changes_between_members_as_percent_of_their_mean_size": 75.8}, "r²SCAN-D4 against ωB97M-V": {"on_each_member's_sign": {"agree": 5, "disagree": 0}, "on_each_pair's_order": {"agree": 9, "disagree": 0, "too_close_to_tell": 1}, "mean_difference": 0.246, "mean_absolute_difference_as_percent_of_the_mean_size": 33.3, "mean_absolute_difference_in_changes_between_members_as_percent_of_their_mean_size": 106.7}, "B2GP-PLYP-D3(BJ) against ωB97M-V": {"on_each_member's_sign": {"agree": 5, "disagree": 0}, "on_each_pair's_order": {"agree": 9, "disagree": 0, "too_close_to_tell": 1}, "mean_difference": 0.148, "mean_absolute_difference_as_percent_of_the_mean_size": 19.9, "mean_absolute_difference_in_changes_between_members_as_percent_of_their_mean_size": 70.0}, "CCSD(T) against ωB97M-V": {"on_each_member's_sign": {"agree": 3, "disagree": 0}, "on_each_pair's_order": {"agree": 2, "disagree": 0, "too_close_to_tell": 1}, "mean_difference": 0.29, "mean_absolute_difference_as_percent_of_the_mean_size": 34.7, "mean_absolute_difference_in_changes_between_members_as_percent_of_their_mean_size": 225.0}}}, {"quantity": "the peak of the total cross section for ionisation by electrons, in Å²", "methods_and_checks": ["The binary-encounter-Bethe (BEB) model, on PySCF's Hartree–Fock orbitals with its threshold moved to DFT's ionisation energy, or on G₀W₀'s levels from ωB97X-D3(BJ). Both have core potentials beyond Ne. On 1 measured peak cross section of a transition metal's compound, BEB on Hartree–Fock's levels is off by 0.30 Å² (2.0%), but that is too few to judge."], "members": [{"member": "Mo(CNMe)", "note": "The septet of Mo(CNMe) lies too close to its quintet to be sure of its spin. In the reference determinant of B2GP-PLYP-D3(BJ), Mo(CNMe) is a mixture of spins (⟨S²⟩ is 6.52, against 6.00 for a pure quintet), which makes B2GP-PLYP-D3(BJ) less sure.", "BEB on Hartree–Fock's levels": 12.8, "BEB on G₀W₀'s levels": 15.3}, {"member": "Mo(CO)(CNMe)", "note": "The quintet of Mo(CO)(CNMe) lies too close to its triplet to be sure of its spin.", "BEB on Hartree–Fock's levels": 15.6, "BEB on G₀W₀'s levels": 18.7}, {"member": "Mo(CO)2(CNMe)", "BEB on Hartree–Fock's levels": 18.6, "BEB on G₀W₀'s levels": 21.4}, {"member": "Mo(CO)3(CNMe)", "BEB on Hartree–Fock's levels": 20.1, "BEB on G₀W₀'s levels": 23.6}, {"member": "Mo(CO)4(CNMe)", "BEB on Hartree–Fock's levels": 22.4, "BEB on G₀W₀'s levels": 26.0}, {"member": "Mo(CO)5(CNMe)", "BEB on Hartree–Fock's levels": 24.4, "BEB on G₀W₀'s levels": 28.5}], "agreement": {"BEB on G₀W₀'s levels against BEB on Hartree–Fock's levels": {"on_each_member's_sign": {"agree": 6, "disagree": 0}, "on_each_pair's_order": {"agree": 15, "disagree": 0}, "mean_difference": 3.27, "mean_absolute_difference_as_percent_of_the_mean_size": 17.2, "mean_absolute_difference_in_changes_between_members_as_percent_of_their_mean_size": 13.5}}}, {"quantity": "the mean static electronic polarisability, in Å³", "methods_and_checks": ["ωB97M-V without its VV10 term, in PySCF, with all electrons in x2c-TZVPPall and diffuse functions. The polarisability is the electronic part alone, from the dipole in small static fields. The check that follows covers only the members that are marked as within it. On 16 measured polarisabilities (of hydrides, halides, three metallocenes and OsO4), ωB97M-V is off by a mean of 0.31 Å³ (3.6%), which passes the limit of 6% that was set beforehand, as do its trends."], "members": [{"member": "Mo(CNMe)", "note": "The septet of Mo(CNMe) lies too close to its quintet to be sure of its spin. In the reference determinant of B2GP-PLYP-D3(BJ), Mo(CNMe) is a mixture of spins (⟨S²⟩ is 6.52, against 6.00 for a pure quintet), which makes B2GP-PLYP-D3(BJ) less sure.", "ωB97M-V": 16.6}, {"member": "Mo(CO)(CNMe)", "note": "The quintet of Mo(CO)(CNMe) lies too close to its triplet to be sure of its spin.", "ωB97M-V": 16.6}, {"member": "Mo(CO)2(CNMe)", "ωB97M-V": 16.7}, {"member": "Mo(CO)3(CNMe)", "ωB97M-V": 19.8}, {"member": "Mo(CO)4(CNMe)", "ωB97M-V": 22.5}, {"member": "Mo(CO)5(CNMe)", "ωB97M-V": 24.5}]}]}